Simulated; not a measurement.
{"formula": "CoNi6Rh2", "space_group": "C2/m", "property": "plasma frequency and Fermi velocity", "method": {"name": "r²SCAN", "program": "The DFT code and BoltzTraP2 26.3.1", "known_error": "In our tests on 28 metals, its plasma frequencies missed the measured ones by 13% in the median and were mostly too high, most of all in the magnets Fe and FeSn, at 1.7 and 2.6 times the measured."}, "notes": ["The sums over the Fermi surface are at 300 K, without spin–orbit coupling. The plasma frequency is Drude's, unscreened. All electrons are taken to have one mean free path λ, which isn't calculated. Correlations that make electrons heavier are left out.", "These are the figures of the magnetic order that is given, and can change much with that order.", "The remaining notes are on the crystal's structure and ground state.", "r²SCAN puts the magnetic metals Cr, Fe and Co too low in energy beside many of their compounds, so one that has been made can seem unstable, most of all where that element is among its competing phases.", "r²SCAN can give a metal moments that are too large, or that the real one lacks, and can choose the wrong order."], "caution": "Some of these results are doubtful; see the notes after them.", "structure": {"cell": {"a": 8.084, "b": 3.557, "c": 7.587, "beta": 109.65}, "sites": [["Co", "2a", 0, 0, 0], ["Ni", "4i", 0.0049, 0, 0.6801], ["Ni", "4i", 0.3298, 0, 0.1057], ["Ni", "4i", 0.3418, 0, 0.7887], ["Rh", "4i", 0.3331, 0, 0.4391]], "relaxed_in": "r²SCAN", "starting_structure": "a calculated one from the Alexandria database"}, "values": {"plasma_frequency_eV": 4.6, "rms_fermi_velocity_1e5_m_per_s": 2.98, "resistivity_times_mean_free_path_1e-16_ohm_m2": 8.89, "lowest_plasma_frequency_eV": 3.86, "highest_plasma_frequency_eV": 5.06, "resistivity_times_mean_free_path_along_best_axis_1e-16_ohm_m2": 7.92, "resistivity_times_mean_free_path_along_worst_axis_1e-16_ohm_m2": 11.1, "spin_polarisation_of_current_percent": 25}, "ground_state": {"method": "r²SCAN", "program": "dft", "energy_above_hull_meV_per_atom": 24, "magnetic_order": "ferromagnetic"}, "notes_on_the_results": {"notes": ["The plasma frequency is 5.06 eV at 13° from the normal to the ab plane, 4.79 along b and 3.86 at 13° from a, with a root mean square of 4.60.", "The resistivity times λ is 7.92 × 10⁻¹⁶ Ω m² along b, 8.26 at 11° from [101] and 11.1 at 7° from [10−1], with a harmonic mean of 8.89.", "The mean plasma frequency is 3.64 eV for the majority spin and 2.82 eV for the minority spin, which add in squares. In these sums the two spins have 0.21 and 0.83 states per eV and atom, with root-mean-square velocities of 5.24 and 2.05 × 10⁵ m/s. With one relaxation time, the current's spin polarisation is 25%, in favour of the majority spin.", "A check of the slopes at some points suggests that the interpolation makes the plasma frequency about 4% too low."]}, "run_times": {"this_property": ["r²SCAN single point with band energies, 51 runs (9 atoms, 864 k-points, spin-polarised): from 28 s (bands at 304 k-points) to 1.8 min (bands at 417 k-points) on 16 vCPUs (AMD EPYC), summing to 35 min.", "BoltzTraP2, band interpolation and Boltzmann transport, 3 runs (9 atoms): from 25 s (18 bands, 184 irreducible k-points) to 33 s (19 bands, 1,412 irreducible k-points) on 4 vCPUs (AMD EPYC), summing to 83 s.", "BoltzTraP2, band interpolation and Boltzmann transport, 2 runs (9 atoms, 19 bands): 80 s (4,121 irreducible k-points) and 8.1 min (12,517 irreducible k-points) on 32 vCPUs (AMD EPYC).", "Together these used 15 vCPU-hours."]}}